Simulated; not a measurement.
{"material": "amorphous SiO₂/largely crystalline HfO₂ with an oxide layer of 50% Dy and 50% Gd", "family": "dipole layers between amorphous silica and largely crystalline hafnia", "design": {"dopant": "Dy", "codopant": "Gd", "share": 50}, "added_cations_1e14_per_cm2": {"Dy": 3.63, "Gd": 3.63}, "method": "Learned potentials made this structure. NEP89 quenched the two films, and PET-MAD relaxed them, and then, with every mass set to 25 u, melted the middle of the stack at 5000 K, held it at 3200 K for 4.5 ps, cooled it to 1400 K in 9 ps and then to 100 K, and relaxed it. r²SCAN in VASP at 420 eV (PAW, Γ point, dipole correction) then relaxed it for up to 12 steps, towards 0.12 eV/Å. Atoms tagged 0 stayed where the potentials put them, and those tagged 2 moved as one body. A threshold shift is the vacuum step of a blank, which is the same stack with a layer of HfO₂, less this stack's. The learned potential is poor for open 4f shells, so it melted Y in place of Dy, and only the DFT relaxation tells the two apart. There Dy is trivalent, with its 4f electrons held in the core, so their levels are left out of the gap. The learned potential is poor for open 4f shells, so it melted Y in place of Gd, and only the DFT relaxation tells the two apart. There Gd is trivalent, with its 4f electrons held in the core, so their levels are left out of the gap. Our DFT code has no PAW file of Eu, Gd or Yb with 4f in the core, so VASP calculated these cells. The undoped ones are our DFT code's.", "check_against_measurements": "This method missed its check: for six elements, differences between mean shifts were 0.32 V off, where 0.25 was allowed and predicting no change gives 0.44. That supports a large change's direction, and not its size. The other quantities are unchecked. Measured with Dy alone, in other stacks: about −0.25 V from a 1 nm cap, of which an unknown share reached the interface (Van Elshocht et al., Journal of Vacuum Science and Technology B 27, 209, 2009). Measured with Gd alone, in other stacks: about −0.35 V from a cap of unknown dose, though +0.11 V without the gate's silicon overlayer (Caraveo-Frescas et al., Applied Physics Letters, 2012).", "limits": "There is no silicon channel, gate metal or fixed charge, and the layer was put at the interface by hand. The potentials have no explicit long-range electrostatics. PET-MAD's energies favour large dipoles more than r²SCAN's do, so it probably exaggerates differences between layers. The slab's free faces can set its gap. The melt's height is fixed by an assumed volume for each oxide, which the added thickness mostly repeats.", "note": "This is one small glass. Its step scatters from glass to glass by 0.6 to 1.2 V, depending on the layer, so only the mean of many is a prediction. A state's shares are of its weight inside VASP's PAW spheres, and another division would give other shares.", "caution": "Some of these results are doubtful; see the notes after them.", "zero_of_the_shifts": "The blank only adds HfO₂ to HfO₂, which should shift nothing, yet its vacuum step lies 0.26 ± 0.05 V from that of the stack with no layer, for an unknown cause. So the zero of these shifts is unsure by about that much, and those from the blank were mostly more negative than the measured ones.", "threshold_shift_of_all_cells_V": {"mean": -0.397, "standard_error": 0.07, "cells": 128, "mean_from_the_stack_with_no_layer": -0.133}, "r2SCAN": {"vacuum_step_hafnia_less_silica_eV": -0.266, "slab_gap_eV": 4.021, "highest_filled_state_shares": {"O": 0.94, "Si": 0.0, "Hf": 0.05, "Dy": 0.0, "Gd": 0.0}, "lowest_empty_state_shares": {"O": 0.47, "Si": 0.36, "Hf": 0.02, "Dy": 0.08, "Gd": 0.07}, "threshold_shift_V": -0.788, "largest_force_left_eV_per_angstrom": 0.269, "dopants": {"Dy": {"effective_coordination_number": 5.53, "oxygen_bond_angstrom": 2.265, "share_of_its_oxygens_on_Si": 0.53, "share_of_its_oxygens_on_Hf": 0.47}, "Gd": {"effective_coordination_number": 5.14, "oxygen_bond_angstrom": 2.26, "share_of_its_oxygens_on_Si": 0.47, "share_of_its_oxygens_on_Hf": 0.63}}, "Si_O_Si_bridges": 40, "oxygens_on_one_Si": 16, "O_O_bonds": 0}, "structure_from_the_learned_potentials": {"cell_angstrom": [10.5, 10.5, 29.0], "elements": "O Si O O O Si Si Si Si O O Si O O Si O O Si O O O Si O O O O O Si Si Si O O O O O Si O Si O Si O O O Si Si O O O Si Si O O Si O Si O O O O O O Si O O Si O O O O O O Si Hf O O Hf O Hf O Hf O O Hf O Hf O O O O O Hf Hf Hf O O Hf O O O Hf O Hf O Hf O O O O Hf Hf Hf Hf O Hf O O O Hf O O O O O Hf O Hf O O O O Hf O O O O Hf O O O O O Hf O O O O Dy Dy Gd O O O Gd O Dy O Gd O Gd O O Dy O O", "tags": "00010110100001111010110111100011010001011100000110011110100001100101011122221121112222111111222122112222111122111222211221212211111221112122221111111111111111111111", "positions_angstrom": [[9.705, 2.914, 5.173], [5.353, 4.503, 6.584], [2.316, 9.972, 5.698], [4.986, 4.321, 10.732], [0.91, 6.389, 7.513], [9.138, 5.594, 14.938], [7.281, 2.024, 11.662], [0.956, 6.766, 5.914], [1.854, 8.355, 10.913], [6.154, 0.969, 7.779], [7.594, 1.298, 5.611], [10.492, 2.656, 8.323], [0.578, 3.699, 7.228], [5.8, 6.584, 9.622], [4.502, 2.763, 10.907], [3.454, 8.143, 11.231], [1.696, 9.852, 10.264], [9.18, 1.547, 5.95], [4.979, 10.04, 10.049], [6.654, 5.392, 6.204], [2.084, 4.461, 13.776], [4.476, 9.459, 11.523], [1.204, 1.643, 8.701], [0.825, 0.22, 18.466], [8.057, 5.747, 13.71], [5.663, 2.064, 11.775], [10.325, 9.528, 16.266], [7.882, 5.614, 7.21], [3.874, 9.891, 6.234], [2.011, 6.292, 8.699], [1.358, 7.264, 9.812], [8.368, 6.003, 10.333], [5.508, 2.968, 6.067], [4.64, 3.66, 14.151], [10.183, 0.298, 5.6], [0.75, 9.684, 6.163], [4.953, 0.424, 5.532], [7.378, 7.095, 9.453], [9.308, 1.839, 7.548], [3.198, 3.304, 13.486], [9.753, 10.403, 9.751], [3.222, 2.842, 11.925], [0.666, 5.363, 5.091], [6.073, 1.426, 6.214], [3.725, 6.947, 6.396], [9.153, 5.271, 6.365], [5.13, 4.514, 8.205], [2.949, 5.236, 9.585], [8.454, 4.37, 9.866], [10.303, 4.247, 5.906], [4.221, 5.457, 5.939], [9.883, 3.616, 9.521], [0.752, 0.058, 9.15], [8.716, 9.564, 12.123], [4.656, 5.324, 9.502], [3.804, 10.355, 7.798], [7.788, 3.448, 11.004], [2.442, 7.147, 5.46], [4.506, 8.368, 6.159], [0.769, 9.697, 7.796], [0.193, 8.203, 5.697], [8.429, 9.963, 10.592], [7.55, 0.823, 10.569], [7.91, 7.113, 7.86], [4.909, 0.551, 8.748], [0.982, 7.984, 12.249], [7.689, 4.542, 8.431], [4.352, 1.948, 9.495], [3.37, 6.848, 7.993], [3.434, 10.337, 12.462], [7.715, 8.595, 9.965], [0.604, 0.308, 16.833], [0.989, 6.574, 23.47], [0.981, 2.572, 21.902], [0.989, 5.097, 22.086], [4.487, 1.32, 23.483], [2.671, 2.08, 14.513], [3.093, 10.409, 14.417], [2.739, 5.423, 23.902], [2.981, 10.145, 18.349], [2.387, 5.605, 16.587], [8.42, 6.258, 16.219], [6.236, 3.983, 22.376], [6.239, 0.172, 23.909], [0.985, 1.317, 23.482], [7.985, 10.35, 22.088], [6.082, 3.906, 20.186], [1.403, 3.343, 17.893], [2.855, 8.865, 20.144], [6.558, 6.629, 19.405], [6.031, 5.009, 18.131], [4.465, 2.386, 19.728], [7.988, 6.573, 23.473], [4.484, 7.82, 21.895], [0.987, 10.352, 22.081], [8.892, 8.195, 16.542], [2.736, 2.614, 23.857], [7.982, 2.573, 21.897], [4.601, 8.833, 17.988], [3.638, 7.223, 16.558], [6.24, 7.863, 23.85], [7.986, 1.321, 23.481], [4.488, 10.348, 22.094], [2.737, 3.981, 22.381], [8.336, 1.366, 18.482], [2.802, 3.706, 20.233], [4.628, 0.972, 17.928], [9.713, 3.427, 20.284], [6.237, 9.235, 22.378], [9.736, 9.238, 22.367], [6.575, 0.232, 18.237], [2.47, 4.908, 18.59], [6.43, 3.865, 16.165], [4.488, 6.568, 23.478], [2.731, 7.866, 23.848], [9.73, 2.617, 23.859], [7.983, 7.823, 21.888], [0.889, 7.957, 19.456], [7.832, 4.059, 18.257], [9.738, 5.428, 23.9], [4.486, 5.097, 22.087], [2.226, 0.333, 16.431], [9.738, 7.868, 23.838], [4.757, 7.799, 19.746], [4.484, 2.569, 21.897], [2.736, 9.234, 22.373], [2.05, 8.28, 17.802], [4.051, 6.221, 18.755], [4.435, 3.643, 18.035], [6.849, 1.061, 16.37], [8.067, 8.003, 19.676], [9.738, 0.173, 23.898], [6.237, 5.421, 23.901], [7.614, 9.005, 17.858], [9.738, 9.004, 20.318], [7.867, 2.8, 19.823], [2.732, 0.171, 23.901], [6.33, 9.139, 20.158], [7.987, 5.1, 22.085], [0.989, 7.822, 21.884], [6.234, 2.614, 23.852], [9.735, 3.985, 22.382], [5.531, 6.358, 16.693], [2.929, 1.07, 19.817], [8.153, 8.604, 14.666], [9.602, 7.453, 18.393], [6.927, 10.251, 13.856], [8.36, 2.665, 16.581], [2.087, 6.732, 13.83], [6.239, 1.369, 19.883], [4.898, 0.264, 14.874], [10.427, 1.672, 16.265], [1.21, 3.507, 15.745], [4.091, 6.535, 14.618], [9.169, 7.636, 12.889], [5.764, 9.136, 12.422], [5.936, 5.441, 14.713], [7.77, 1.643, 13.136], [0.95, 2.152, 19.717], [1.244, 6.078, 19.528], [10.396, 6.576, 14.483], [4.956, 2.247, 16.024], [9.651, 4.109, 15.309], [2.721, 8.542, 15.057]]}, "structure_after_r2SCAN": {"cell_angstrom": [10.5, 10.5, 29.0], "elements": "O Si O O O Si Si Si Si O O Si O O Si O O Si O O O Si O O O O O Si Si Si O O O O O Si O Si O Si O O O Si Si O O O Si Si O O Si O Si O O O O O O Si O O Si O O O O O O Si Hf O O Hf O Hf O Hf O O Hf O Hf O O O O O Hf Hf Hf O O Hf O O O Hf O Hf O Hf O O O O Hf Hf Hf Hf O Hf O O O Hf O O O O O Hf O Hf O O O O Hf O O O O Hf O O O O O Hf O O O O Dy Dy Gd O O O Gd O Dy O Gd O Gd O O Dy O O", "tags": "00010110100001111010110111100011010001011100000110011110100001100101011122221121112222111111222122112222111122111222211221212211111221112122221111111111111111111111", "positions_angstrom": [[9.705, 2.914, 5.173], [5.353, 4.503, 6.584], [2.316, 9.972, 5.698], [5.047, 4.329, 10.702], [0.91, 6.389, 7.513], [9.388, 5.549, 14.786], [7.359, 2.037, 11.629], [0.956, 6.766, 5.914], [1.988, 8.388, 10.854], [6.154, 0.969, 7.779], [7.594, 1.298, 5.611], [10.492, 2.656, 8.323], [0.578, 3.699, 7.228], [5.82, 6.604, 9.614], [4.584, 2.754, 10.813], [3.586, 8.1, 11.117], [1.814, 9.871, 10.198], [9.18, 1.547, 5.95], [5.113, 10.01, 9.974], [6.654, 5.392, 6.204], [2.304, 4.489, 13.548], [4.634, 9.404, 11.436], [1.204, 1.643, 8.701], [1.312, 0.064, 18.214], [8.46, 5.722, 13.443], [5.741, 2.043, 11.667], [10.805, 9.487, 15.919], [7.882, 5.614, 7.21], [3.874, 9.891, 6.234], [2.011, 6.292, 8.699], [1.384, 7.29, 9.801], [8.401, 6.03, 10.301], [5.508, 2.968, 6.067], [4.821, 3.621, 13.901], [10.183, 0.298, 5.6], [0.75, 9.684, 6.163], [4.953, 0.424, 5.532], [7.397, 7.122, 9.449], [9.308, 1.839, 7.548], [3.363, 3.283, 13.287], [9.832, 10.39, 9.757], [3.269, 2.795, 11.747], [0.666, 5.363, 5.091], [6.073, 1.426, 6.214], [3.725, 6.947, 6.396], [9.153, 5.271, 6.365], [5.13, 4.514, 8.205], [2.964, 5.25, 9.592], [8.473, 4.398, 9.86], [10.303, 4.247, 5.906], [4.221, 5.457, 5.939], [9.896, 3.634, 9.508], [0.809, 0.063, 9.141], [8.788, 9.567, 12.066], [4.678, 5.346, 9.497], [3.804, 10.355, 7.798], [7.826, 3.491, 11.014], [2.442, 7.147, 5.46], [4.506, 8.368, 6.159], [0.769, 9.697, 7.796], [0.193, 8.203, 5.697], [8.481, 9.979, 10.549], [7.655, 0.866, 10.518], [7.91, 7.113, 7.86], [4.909, 0.551, 8.748], [1.148, 8.063, 12.213], [7.689, 4.542, 8.431], [4.362, 1.951, 9.421], [3.37, 6.848, 7.993], [3.573, 10.328, 12.265], [7.755, 8.626, 9.916], [1.044, 0.238, 16.597], [1.573, 6.526, 23.064], [1.564, 2.523, 21.496], [1.572, 5.049, 21.68], [5.071, 1.272, 23.076], [2.847, 2.054, 14.28], [3.339, 10.422, 14.226], [3.322, 5.375, 23.496], [3.522, 10.112, 18.04], [2.821, 5.644, 16.273], [8.595, 6.16, 16.05], [6.82, 3.935, 21.97], [6.822, 0.123, 23.503], [1.569, 1.268, 23.076], [8.568, 10.302, 21.682], [6.669, 3.85, 19.782], [2.033, 3.29, 17.584], [3.434, 8.82, 19.78], [7.116, 6.579, 18.962], [6.622, 4.966, 17.686], [5.019, 2.344, 19.356], [8.571, 6.524, 23.067], [5.067, 7.772, 21.489], [1.571, 10.304, 21.675], [9.454, 8.053, 16.221], [3.319, 2.565, 23.45], [8.566, 2.525, 21.49], [5.171, 8.823, 17.64], [4.117, 7.206, 16.254], [6.823, 7.814, 23.444], [8.57, 1.273, 23.074], [5.072, 10.3, 21.687], [3.321, 3.933, 21.974], [8.788, 1.242, 18.069], [3.397, 3.683, 19.868], [5.126, 0.936, 17.606], [10.226, 3.388, 19.869], [6.82, 9.186, 21.972], [10.32, 9.189, 21.96], [7.051, 0.102, 17.908], [3.061, 4.876, 18.249], [6.869, 3.759, 15.716], [5.071, 6.519, 23.071], [3.314, 7.817, 23.441], [10.313, 2.569, 23.452], [8.566, 7.774, 21.482], [1.459, 7.906, 19.127], [8.33, 3.885, 17.787], [10.322, 5.38, 23.494], [5.07, 5.048, 21.681], [2.667, 0.331, 16.21], [10.321, 7.82, 23.431], [5.337, 7.744, 19.37], [5.067, 2.521, 21.491], [3.319, 9.186, 21.966], [2.611, 8.25, 17.48], [4.592, 6.213, 18.382], [4.995, 3.629, 17.676], [7.23, 0.853, 15.984], [8.641, 7.923, 19.289], [10.322, 0.125, 23.492], [6.821, 5.373, 23.495], [8.204, 8.935, 17.521], [10.297, 8.922, 19.931], [8.399, 2.704, 19.403], [3.316, 0.123, 23.495], [6.904, 9.074, 19.77], [8.57, 5.052, 21.679], [1.573, 7.774, 21.478], [6.818, 2.566, 23.445], [10.319, 3.937, 21.975], [5.926, 6.24, 16.28], [3.477, 1.03, 19.482], [8.474, 8.541, 14.504], [10.176, 7.342, 18.031], [7.165, 10.169, 13.786], [8.722, 2.464, 16.125], [2.39, 6.749, 13.699], [6.758, 1.3, 19.516], [5.141, 0.295, 14.591], [10.854, 1.622, 16.086], [1.519, 3.527, 15.526], [4.453, 6.56, 14.267], [9.442, 7.654, 12.766], [5.917, 9.066, 12.324], [6.254, 5.358, 14.268], [7.87, 1.666, 13.096], [1.465, 2.086, 19.346], [1.829, 6.039, 19.166], [10.618, 6.658, 14.536], [5.342, 2.223, 15.738], [9.952, 4.073, 15.053], [3.128, 8.547, 14.842]]}, "notes_on_the_results": {"known_limit": "Where our DFT code holds a lanthanide's 4f shell in the core, it uses pslibrary's PAW files with an added f projector. That projector was set by agreement with VASP, so a repeat in VASP isn't wholly independent. "}, "run_times": ["melt and quench of 2 cells with the learned potential PET-MAD, 64 runs (164 atoms): 2,118 to 5,476 s each on 4 vCPUs (AMD EPYC, Intel Xeon).", "r²SCAN relaxation in VASP, 128 runs (164 atoms): 1,031 to 5,583 s each on 16 vCPUs (AMD EPYC, Intel Xeon).", "HSE06 single point in VASP, 4 runs (164 atoms): 1,487 to 2,239 s each on 16 vCPUs (AMD EPYC)."]}